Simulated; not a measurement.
{"formula": "BaNiF4", "space_group": "Cmc2_1", "property": "infrared spectrum", "method": {"name": "r²SCAN+U (U = 2.4 eV on Ni), from the harmonic vibrations at Γ and the Born charges, with those charges from Berry phases, and with the electronic permittivity in HSE06", "program": "dft", "known_error": "In our tests of r²SCAN on 200 measured infrared and Raman lines of 41 crystals, half of the frequencies were within 1.6% and nine in ten within 7%, soft ones worst, but no intensity was compared with a measurement; none of those tests was on a magnet."}, "notes": ["In our tests HSE06's electronic permittivity was 5% below the measured one in MnO, and 7 to 25% below PBEsol+U's in four oxides.", "By symmetry, the optical modes are 6A2, seen in Raman spectra alone; and 11A1 + 5B1 + 11B2, seen in both Raman and infrared spectra.", "The magnetic order has less symmetry than the atoms, and the modes are averaged over its domains, so any splitting that it causes is left out.", "The lines are at their harmonic, transverse frequencies. Stability away from Γ wasn't calculated. Intensities are areas, averaged over directions and for a mole of the formula as it's written. A relative one has the largest as 100, and is null where symmetry forbids the line. Brackets give the direction of the field that is absorbed. Only the main shares of the kinetic energy are given. A line with no motion named may still stretch bonds.", "The remaining notes are on the crystal's structure and ground state.", "In our tests on five chlorides and bromides, the gap in r²SCAN with a U was up to 1.5 eV too narrow. We have tested no fluoride, whose gap may be several eV too narrow.", "r²SCAN+U can choose the wrong magnetic order, or give one to a crystal that really has none."], "values": {"infrared_active_lines": 27, "strongest_line_cm-1": 230, "its_intensity_km_per_mol": 301, "total_intensity_km_per_mol": 1299, "highest_polar_longitudinal_frequency_cm-1": 524, "lines": [{"frequency_cm-1": 53, "symmetry": "B2 (∥ b)", "relative_intensity": 14, "raman_active": true, "kinetic_energy": "Ba 61%, F 29%"}, {"frequency_cm-1": 77, "symmetry": "A1 (∥ c)", "relative_intensity": 5, "raman_active": true, "kinetic_energy": "Ba 79%"}, {"frequency_cm-1": 81, "symmetry": "A2", "relative_intensity": null, "raman_active": true, "kinetic_energy": "Ba 82%"}, {"frequency_cm-1": 96, "symmetry": "A1 (∥ c)", "relative_intensity": 2, "raman_active": true, "kinetic_energy": "F 62%, Ba 26%"}, {"frequency_cm-1": 100, "symmetry": "B2 (∥ b)", "relative_intensity": 9, "raman_active": true, "kinetic_energy": "Ba 44%, F 35%, Ni 21%"}, {"frequency_cm-1": 119, "symmetry": "B1 (∥ a)", "relative_intensity": 9, "raman_active": true, "kinetic_energy": "Ba 38%, Ni 35%, F 27%"}, {"frequency_cm-1": 143, "symmetry": "A2", "relative_intensity": null, "raman_active": true, "kinetic_energy": "Ni 73%"}, {"frequency_cm-1": 146, "symmetry": "A1 (∥ c)", "relative_intensity": 19, "raman_active": true, "kinetic_energy": "F 43%, Ba 29%, Ni 29%"}, {"frequency_cm-1": 156, "symmetry": "B2 (∥ b)", "relative_intensity": 3, "raman_active": true, "kinetic_energy": "F 56%, Ba 33%"}, {"frequency_cm-1": 170, "symmetry": "A1 (∥ c)", "relative_intensity": 12, "raman_active": true, "kinetic_energy": "F 95%"}, {"frequency_cm-1": 187, "symmetry": "B2 (∥ b)", "relative_intensity": 0, "raman_active": true, "kinetic_energy": "F 88%"}, {"frequency_cm-1": 198, "symmetry": "B1 (∥ a)", "relative_intensity": 1, "raman_active": true, "kinetic_energy": "F 86%"}, {"frequency_cm-1": 201, "symmetry": "B2 (∥ b)", "relative_intensity": 0, "raman_active": true, "kinetic_energy": "F 85%"}, {"frequency_cm-1": 202, "symmetry": "A2", "relative_intensity": null, "raman_active": true, "kinetic_energy": "F 98%"}, {"frequency_cm-1": 203, "symmetry": "A1 (∥ c)", "relative_intensity": 1, "raman_active": true, "kinetic_energy": "F 94%"}, {"frequency_cm-1": 212, "symmetry": "A2", "relative_intensity": null, "raman_active": true, "kinetic_energy": "F 97%"}, {"frequency_cm-1": 230, "symmetry": "A1 (∥ c)", "relative_intensity": 4, "raman_active": true, "kinetic_energy": "F 78%, Ni 21%"}, {"frequency_cm-1": 230, "symmetry": "B1 (∥ a)", "relative_intensity": 100, "raman_active": true, "kinetic_energy": "F 68%, Ni 29%"}, {"frequency_cm-1": 249, "symmetry": "B2 (∥ b)", "relative_intensity": 19, "raman_active": true, "kinetic_energy": "F 72%, Ni 28%"}, {"frequency_cm-1": 257, "symmetry": "B2 (∥ b)", "relative_intensity": 5, "raman_active": true, "kinetic_energy": "F 83%, Ni 16%"}, {"frequency_cm-1": 261, "symmetry": "A1 (∥ c)", "relative_intensity": 15, "raman_active": true, "kinetic_energy": "F 57%, Ni 37%"}, {"frequency_cm-1": 268, "symmetry": "A2", "relative_intensity": null, "raman_active": true, "kinetic_energy": "F 89%"}, {"frequency_cm-1": 268, "symmetry": "B1 (∥ a)", "relative_intensity": 19, "raman_active": true, "kinetic_energy": "F 97%"}, {"frequency_cm-1": 297, "symmetry": "A1 (∥ c)", "relative_intensity": 27, "raman_active": true, "kinetic_energy": "F 80%, Ni 20%"}, {"frequency_cm-1": 326, "symmetry": "B2 (∥ b)", "relative_intensity": 17, "raman_active": true, "kinetic_energy": "F 80%, Ni 18%"}, {"frequency_cm-1": 333, "symmetry": "A2", "relative_intensity": null, "raman_active": true, "kinetic_energy": "F 92%", "motion": "stretches Ni–F"}, {"frequency_cm-1": 342, "symmetry": "B1 (∥ a)", "relative_intensity": 27, "raman_active": true, "kinetic_energy": "F 94%", "motion": "stretches Ni–F"}, {"frequency_cm-1": 349, "symmetry": "A1 (∥ c)", "relative_intensity": 12, "raman_active": true, "kinetic_energy": "F 91%", "motion": "stretches Ni–F"}, {"frequency_cm-1": 404, "symmetry": "B2 (∥ b)", "relative_intensity": 27, "raman_active": true, "kinetic_energy": "F 68%, Ni 32%", "motion": "stretches Ni–F"}, {"frequency_cm-1": 430, "symmetry": "B2 (∥ b)", "relative_intensity": 23, "raman_active": true, "kinetic_energy": "F 81%, Ni 19%", "motion": "stretches Ni–F"}, {"frequency_cm-1": 454, "symmetry": "A1 (∥ c)", "relative_intensity": 40, "raman_active": true, "kinetic_energy": "F 81%, Ni 19%", "motion": "stretches Ni–F"}, {"frequency_cm-1": 462, "symmetry": "A1 (∥ c)", "relative_intensity": 11, "raman_active": true, "kinetic_energy": "F 79%, Ni 21%", "motion": "stretches Ni–F"}, {"frequency_cm-1": 503, "symmetry": "B2 (∥ b)", "relative_intensity": 11, "raman_active": true, "kinetic_energy": "F 95%", "motion": "stretches Ni–F"}]}, "structure": {"cell": {"a": 4.171, "b": 14.468, "c": 5.801}, "sites": [["Ba", "4a", 0, 0.1453, 0], ["Ni", "4a", 0, 0.4117, 0.0376], ["F", "4a", 0, 0.0803, 0.542], ["F", "4a", 0, 0.3014, 0.2375], ["F", "4a", 0, 0.3318, 0.7663], ["F", "4a", 0, 0.4739, 0.3517]], "relaxed_in": "r²SCAN+U (U = 2.4 eV on Ni)", "starting_structure": "a measured one from the Crystallography Open Database"}, "ground_state": {"method": "r²SCAN+U", "program": "dft", "energy_above_hull_meV_per_atom": 2, "magnetic_order": "antiferromagnetic"}, "notes_on_the_results": {"notes": ["The Born charges, as means over directions and each element's atoms, are 2.67 for Ba, 2.10 for Ni and −1.19 for F."]}, "run_times": {"this_property": ["r²SCAN+U finite-difference Γ-point phonons with their ground state (24 atoms, 24 k-points, spin-polarised): 71 min on 16 vCPUs (Intel Xeon).", "r²SCAN+U single point with Berry-phase polarisation, 37 runs (24 atoms, 36 k-points, spin-polarised): 65 s to 6.5 min each on 16 vCPUs, summing to 80 min.", "HSE06 single point (24 atoms, 8 k-points, spin-polarised): 28 s on 16 vCPUs (AMD EPYC).", "HSE06 DFPT permittivity and Born charges with their ground state (24 atoms, 8 k-points, spin-polarised): 13 min on 16 vCPUs (AMD EPYC).", "Together these used 44 vCPU-hours."]}}